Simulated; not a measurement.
{"formula": "PtN2", "space_group": "Pa-3", "property": "self-trapping of a carrier as a small polaron", "of": {"carrier": "hole"}, "method": {"name": "r²SCAN supercell at one k-point, searched from several distortions in PBEsol, with the carrier's self-interaction avoided by taking its energy from an orbital of the distorted, neutral cell and its forces from a run with a twentieth of it", "program": "VASP 6.6.1, with our DFT code for the permittivities", "known_error": "In 34 cases in oxides and halides, of which only three were free holes, it agreed with measurement on whether a carrier traps itself."}, "notes": ["The values leave out spin–orbit coupling.", "The remaining notes are on the crystal's structure and ground state.", "The gap in r²SCAN is typically 20 to 30% too narrow, by our tests."], "caution": "Some of these results are doubtful; see the notes after them.", "structure": {"cell": {"a": 4.82}, "sites": [["Pt", "4a", 0, 0, 0], ["N", "8c", 0.4151, 0.4151, 0.4151]], "relaxed_in": "r²SCAN", "starting_structure": "a calculated one from the Open Quantum Materials Database"}, "values": {"trapping_energy_eV": 0.0}, "ground_state": {"method": "r²SCAN", "program": "our DFT code", "energy_above_hull_meV_per_atom": 359, "magnetic_order": "none"}, "notes_on_the_results": {"notes": ["The supercell has 96 atoms, and its images lie 9.6 Å apart. In that cell, at one mean-value k-point, away from Γ, VASP relaxed four starting distortions with PBEsol, in which none bound the hole, and then the likeliest of them with r²SCAN. In r²SCAN, at that k-point, the undistorted cell's highest filled orbital is 56% on N and 44% on Pt, counting only what lies within spheres about the atoms.", "No self-trapped hole was found. From the likeliest starting structure it spread too far to count as localised in both functionals, even when the forces that it exerts on the atoms were artificially increased. So the trapping energy is given as 0. A large polaron, wider than the cell, isn't ruled out.", "A starting distortion around a single atom was calculated for N and Pt. Much of the valence-band top lies on Pt.", "The remaining notes are on the crystal's structure and ground state.", "Learned potentials relaxed some other structures of this formula and put them higher, and DFT didn't calculate them, so one may still be lower."]}, "run_times": {"this_property": ["Our DFT code, r²SCAN single point (12 atoms, 5×5×5 k-mesh): 3 s on 4 vCPUs (AMD EPYC 9R45).", "Our DFT code, r²SCAN DFPT Γ-point phonons, permittivity and Born charges with their ground state (12 atoms, 128 k-points, 432-point k-mesh for the density and further k-points of its own for the field's response): 42 s on 4 vCPUs (AMD EPYC 9R45)."]}}